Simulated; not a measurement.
{"formula": "Na3PtPu3S8", "space_group": "R-3m", "property": "refractive index and optical absorption", "method": {"name": "r²SCAN by independent particles, moved to HSE06's gap, without excitons, local fields, phonons or spin–orbit coupling", "program": "dft", "known_error": "We have no test on magnets, and in our tests on 54 other crystals with direct gaps over 1.2 eV, it missed the refractive index measured below the gap by 3% on average."}, "notes": ["Spin–orbit coupling, which is left out, splits a partly filled f shell, and may change the gap and this spectrum markedly.", "The onsets share the error of HSE06's gap. We have no test on such magnets, and in our tests on four magnetic dioxides of actinides HSE06 missed the measured gap by 0.3 eV on average.", "Coordinates of k are in the reciprocal axes of the conventional cell.", "The remaining notes are on the crystal's structure and ground state.", "A partly filled 5f shell has several states in r²SCAN, and a calculation can end in one that is up to 0.1 eV per atom above the lowest, with another gap and another ranking of the magnetic orders.", "r²SCAN puts the filled 5f levels of plutonium too high and the empty ones too low, so the real gap may be much wider than r²SCAN's.", "The ground state's two gaps alone don't show whether spin–orbit coupling has inverted the bands.", "r²SCAN can choose the wrong magnetic order, or give one to a crystal that really has none."], "caution": "Some of these results are doubtful; see the notes after them.", "structure": {"cell": {"a": 7.923, "c": 19.965}, "sites": [["Na", "9d", 0.5, 0, 0.5], ["Pt", "3a", 0, 0, 0], ["Pu", "9e", 0.5, 0, 0], ["S", "6c", 0, 0, 0.2554], ["S", "18h", 0.1474, 0.8526, 0.0701]], "relaxed_in": "r²SCAN", "starting_structure": "a calculated one from the Alexandria database"}, "values": {"refractive_index_at_long_wavelengths": 2.56, "electronic_permittivity": 6.54, "refractive_index_at_589_nm": 3.27, "refractive_index_at_589_nm_by_polarisation": {"across c": 3.65, "along c": 2.37}, "birefringence_at_long_wavelengths": 0.51, "birefringence_at_589_nm": 1.283, "abbe_number": null, "onset_of_direct_absorption_at_1_per_μm_eV": 1.76, "onset_above_band_gap_eV": 0.21, "onset_of_direct_absorption_at_10_per_μm_eV": 1.99, "direct_absorption_at_589_nm_per_μm": 15, "efficiency_of_an_ideal_solar_cell_0.5_μm_thick_by_direct_absorption_percent": 24.4}, "ground_state": {"method": "r²SCAN", "program": "dft", "energy_above_hull_meV_per_atom": 64, "magnetic_order": "ferromagnetic", "kind_of_order_is_decided_in_this_method": false}, "notes_on_the_results": {"notes": ["Every transition is moved up by 1.26 eV, which makes the least direct gap 1.63 eV, as in HSE06. The band gap in HSE06 is 1.55 eV, and without a phonon or the flip of a spin nothing is absorbed between the two.", "The transition across r²SCAN's least direct gap, at the zone-boundary point k = (0, 0.5, 1), is forbidden or nearly so: its Kane energy 2|p|²/m is under 0.01 eV. The first transition at that point whose mean Kane energy is 1 eV or more lies 2.81 eV higher.", "The polarisations' onsets lie close together: their spread, from where one reaches 1 per μm to where all do, is 0.06 eV.", "Up to 9 eV, the mean ε₂, smoothed by 0.1 eV, has peaks of 5.5 at 2.2 eV, 5.2 at 2.9 eV, 4.7 at 5.0 eV and 6.3 at 6.1 eV.", "Light of 589 nm lies above the direct gap, so the index there is the real part of a complex one, which we haven't tested and which can change fast with the wavelength. The mean index doesn't rise from 656 nm to 486, where it is 3.18 and 2.52, so it has no Abbe number.", "Sunlight (AM1.5G) offers 27.3 mA/cm² above the band gap of 1.55 eV, of which a film 500 nm thick on a mirror, with no reflection at its front, absorbs 21.3 by direct transitions. With only the radiative loss of a perfect absorber with that gap, a film's efficiency would be 24.4%. That is as uncertain as the absorption near the edge.", "The shift exceeds the gap that it corrects, so the strength of the absorption near the edge is uncertain. Where that absorption is strong, the index is uncertain too, even at long wavelengths. In a magnet one shift for all transitions is crude, and those within an ion's own shell, which colour many such crystals, are missing. With Pu, spin–orbit coupling could lower the edge by anything from almost nothing to about 1.2 eV, and no value from this spectrum is corrected for that. If p, d or f levels of Pt and Pu form a band edge, spin–orbit coupling mixes them, which can brighten a weak or forbidden transition, though not one that parity forbids. r²SCAN misplaces the f levels of Pu, so the transitions from or to them are unreliable.", "The remaining notes are on the crystal's structure and ground state.", "The ground state's moments on plutonium are the spins alone, without the orbital moments that spin–orbit coupling brings. The real moments on plutonium, and their order, may be quite different, or they may vanish.", "The magnetic order is undecided, since the lowest states are too close to rank with confidence.", "The gap depends on the order: in r²SCAN and on the same k-points, another state, with opposed spins and no net moment, has a gap that is 0.06 eV wider."]}, "run_times": {"this_property": ["HSE06 single point with band energies, 2 runs (15 atoms, 3×3×3 k-mesh, bands at 4 k-points, spin-polarised): 3.8 min each on 16 vCPUs (Intel Xeon).", "PBEsol+U single point, 2 runs (15 atoms, 2×2×2 k-mesh, spin-polarised): 5 to 9 s each on 4 vCPUs (AMD EPYC).", "PBEsol+U search for the lowest filling of the orbitals (15 atoms, 2×2×2 k-mesh, spin-polarised, light settings): 31 s on 4 vCPUs (AMD EPYC).", "r²SCAN single point with independent-particle optics, 2 runs (15 atoms, 128 k-points, spin-polarised): 29 s (1 k-point for the optics, 60 empty bands) and 5.7 min (108 empty bands, k·p interpolation between the k-points) on 16 vCPUs.", "Together these used 3.7 vCPU-hours."]}}